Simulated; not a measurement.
{"property": "hyperfine couplings of a paramagnetic defect, as ESR and ENDOR would see them", "host": "zinc-blende GaAs", "formula": "GaAs", "defect": "N on a site of As next to Sn on a site of Ga", "symbol": "N_As–Sn_Ga", "charge": 0, "spin_S": "1/2", "method": "Every coupling is calculated by DFT, and not measured, in the plane-wave PAW program VASP 6.6.1 (a patched build), with the tensors as in Szász, Hornos, Marsman and Gali (Phys. Rev. B 88, 075202). Each is under its method's name: the screened hybrid HSE06; DD-PBE0, an unscreened hybrid with a share of 1/ε∞ = 0.086 of exact exchange (with ε∞ from r²SCAN in our DFT code); the meta-GGA r²SCAN; or the GGA PBEsol. With less exact exchange a trapped carrier tends to spread further. The cell has 216 sites, on r²SCAN's lattice from our DFT code, with one mean-value k-point, a cutoff of 400 eV and the PAW files As_GW, Ga_GW, N and Sn_d_GW. The starting structure and the spin came from an earlier search over sites, shapes and spins, in r²SCAN and HSE06 in our DFT code. HSE06 relaxed it at that spin, aiming at forces under 0.05 eV/Å. Each method was then made self-consistent at that one structure and spin, from HSE06's orbitals. To show the one k-point's error, which is probably smaller in the hybrids, PBEsol was also run on a 2×2×2 Monkhorst–Pack mesh. The contact term includes VASP's perturbative term for the core's polarisation at N, which VASP finds with a GGA's potential in every method. It leaves out the frozen core's polarisation at As, Ga and Sn. No quadrupole coupling is given for Ga, as the field gradient there depends too much on the PAW file or on spin–orbit coupling. The calculation is scalar-relativistic, with no spin–orbit coupling, and so has no g shift and no orbital term. It has no vibrations either. Nuclear spins, moments and abundances are from EasySpin's table, after Stone (IAEA INDC(NDS)-0658 and 0650).", "lab_check": "For nuclei other than transition-metal guests' own, the method passed its check against 73 measured couplings of 45 centres: HSE06's median error in a coupling's size was 7%, with 65 within 30%. DD-PBE0's was 7%, r²SCAN's 10% and PBEsol's 19%. HSE06's median error in 16 measured quadrupole couplings' sizes was 8%, and 58 of 71 centres had the point group of their source's model. Signs weren't checked, and many of the measured values were read from abstracts or from others' tables. Another 8 measured centres have no finished calculation.", "known_error": "In tests in HSE06 on a few centres, the largest coupling of the atom with the most spin changed by up to 7% in a cell twice as large (5 centres, in SiC, AlN, Si₃N₄ and HfO₂), by up to 3% with a higher cutoff and finer grids (9 centres), and by under 1% when relaxed further (10). In the first two of those tests, weaker couplings changed by up to 11% and 6%. All of those were at the Γ point. For five more centres in smaller cells of InGaZnO₄, In₂O₃ and ZnO, three of them at a mean-value point, the higher cutoff and finer grids changed none by over 4%. In narrower gaps the spin reaches further, and the errors are larger: for Se⁺ in Si, in PBEsol, 512 sites on a mesh changed the nearest Si's coupling by about 20%, and a weaker one by over a factor of two. Each PAW file was tested on a few small radicals or free ions, against all-electron X2C in PySCF in the same functional, with the coupling's operator by our own code. Each isotope below has VASP's error in a for the worst test with s-like spin, and for the worst with pure p or d spin, whose a comes from polarisation alone, where there was such a test. Those errors are percentages of the all-electron HSE06 value, and a positive one lies on the side away from zero. With p or d spin, much of r²SCAN's and PBEsol's difference from HSE06 in a is this error in the core's treatment, so b and the atoms' spins compare the functionals more fairly. The field gradients weren't tested in that way. Quadrupole couplings of B, Zn, Ga, Ge and In may be somewhat off. Searching 61 defects again, with three times the random moves, found a lower state at 7 of their 183 stable charges (4%).", "definitions": "Couplings are for H = S·A·I, with the state's whole spin S, and include the sign of the isotope's magnetic moment. The isotropic part a is the contact term. The axial part b is half of the dipolar principal value of largest size, so an axial tensor has a + 2b along its axis and a − b across it. At g = 2, 28.0 MHz splits a line by 1 mT. Vzz is the electric field gradient's principal value of largest size, and η is |Vxx − Vyy|/|Vzz|. In the methods other than HSE06, b and Vzz are from the principal values whose axes lie nearest to HSE06's. An atom's spin is the net spin, in electrons, of all the space that is nearer to it than to any other atom, so a vacancy's is shared among its neighbours. The parts by angular momentum are those within its PAW sphere, which misses much of a diffuse orbital and can take in some of a neighbour's. Places are in Å from the defect's middle. They and the axes are in the Cartesian frame of the primitive cell below. A small v is a vacancy.", "notes": ["In DD-PBE0, r²SCAN and PBEsol the spin has clearly less symmetry than the point group given, so the values there are means over unlike nuclei or directions."], "structure_in_HSE06": {"in_words": "One N lies 0.30 Å from a 4-fold site of As, with 3 Ga at 2.03 Å and 1 Sn at 2.37 Å. One Sn lies 0.39 Å from a 4-fold site of Ga, with 1 N at 2.37 Å and 3 As at 2.67 to 2.68 Å. Those two atoms are 2.37 Å apart.", "atoms_as_element_x_y_z_spin": ["N 0.68 -0.68 -0.69 0.21", "Sn -0.68 0.68 0.69 0.20", "Ga -0.62 -1.78 -1.79 0.02", "Ga 1.78 0.62 -1.79 0.02", "Ga 1.78 -1.78 0.62 0.02", "As 0.54 2.37 2.36 0.08", "As -2.37 -0.54 2.36 0.08", "As -2.36 2.36 -0.54 0.08"]}, "spin_on_all_atoms_by_element": {"HSE06": {"As": 0.4, "Ga": 0.2, "N": 0.21, "Sn": 0.2}, "DD-PBE0": {"As": 0.41, "Ga": 0.22, "N": 0.18, "Sn": 0.18}, "r²SCAN": {"As": 0.41, "Ga": 0.2, "N": 0.2, "Sn": 0.19}, "PBEsol": {"As": 0.42, "Ga": 0.25, "N": 0.17, "Sn": 0.16}, "PBEsol on the mesh": {"As": 0.42, "Ga": 0.24, "N": 0.17, "Sn": 0.17}}, "isotopes": {"¹¹⁹Sn": {"I": "1/2", "γ/2π_MHz/T": -15.966, "natural_abundance_percent": 8.59, "tests_on_radicals": {"with s-like spin": {"all_electron_a_in_HSE06_MHz": -4108, "VASP's_error_percent": {"HSE06": -2, "r²SCAN": -3, "PBEsol": 4}}, "with pure p spin": {"all_electron_a_in_HSE06_MHz": -1134, "VASP's_error_percent": {"HSE06": -9, "r²SCAN": -22, "PBEsol": 8}}, "VASP's_error_in_b_in_HSE06_percent": 0}}, "¹⁴N": {"I": "1", "γ/2π_MHz/T": 3.078, "Q_barn": 0.02044, "natural_abundance_percent": 99.632, "tests_on_radicals": {"with s-like spin": {"all_electron_a_in_HSE06_MHz": 127, "VASP's_error_percent": {"HSE06": 2, "r²SCAN": 13, "PBEsol": 5}}, "with pure p spin": {"all_electron_a_in_HSE06_MHz": 26.2, "VASP's_error_percent": {"HSE06": 6, "r²SCAN": 67, "PBEsol": 22}}, "VASP's_error_in_b_in_HSE06_percent": 3}}, "⁷⁵As": {"I": "3/2", "γ/2π_MHz/T": 7.315, "Q_barn": 0.314, "natural_abundance_percent": 100.0, "tests_on_radicals": {"with s-like spin": {"all_electron_a_in_HSE06_MHz": 1127, "VASP's_error_percent": {"HSE06": 2, "r²SCAN": -3, "PBEsol": 3}}, "with pure p spin": {"all_electron_a_in_HSE06_MHz": -25.0, "VASP's_error_percent": {"HSE06": 43, "r²SCAN": 218, "PBEsol": -30}}, "VASP's_error_in_b_in_HSE06_percent": 1}}, "⁶⁹Ga": {"I": "3/2", "γ/2π_MHz/T": 10.248, "Q_barn": 0.171, "natural_abundance_percent": 60.108, "tests_on_radicals": {"with s-like spin": {"all_electron_a_in_HSE06_MHz": 1783, "VASP's_error_percent": {"HSE06": 1, "r²SCAN": -4, "PBEsol": 1}}, "with pure p spin": {"all_electron_a_in_HSE06_MHz": -310, "VASP's_error_percent": {"HSE06": 6, "r²SCAN": 39, "PBEsol": 2}}, "VASP's_error_in_b_in_HSE06_percent": 3}}}, "about_the_shells": "No symmetry was imposed on the runs. The approximate point group has those of the crystal's operations that keep the nearby atoms within 0.07 Å (0.2 Å in a flexible network, if its bonds match), and the main spins and their couplings within 15%, in HSE06 or on a mesh if one was run. Spins and tensors are averaged over it, since the supercell and its k-point often have less symmetry than the defect. Where they split like nuclei by more than that, the group found is too low. A shell is the nuclei of one element that lie about as far from the defect's middle and whose principal values match within about 5% of the largest, by symmetry or by chance. Its values are their mean, and its place, neighbours and axis are those of one of them. Only the defect's own atoms, those with the most spin and the most strongly coupled are given, and none that lies nearly as close to the defect's image in the next cell. The values are for one frozen structure, whose spin can be gathered on fewer atoms than ESR finds. A real centre that hops or tunnels between like distortions shows their average, and one on another of the host's sites may differ.", "approximate_point_group": "C3v", "shells": [{"nucleus": "¹¹⁹Sn", "count": 1, "role": "the defect's own", "place_Å": "-0.68 0.68 0.69", "from_the_nearest_atom_with_the_most_spin_Å": 2.37, "neighbours": "1 N at 2.37 Å and 3 As at 2.67 to 2.68 Å", "spin_on_each_atom": {"HSE06": 0.196, "DD-PBE0": 0.179, "r²SCAN": 0.189, "PBEsol": 0.164, "PBEsol on the mesh": 0.165}, "spin_in_its_sphere_in_HSE06": {"s": 0.177, "p": 0.012, "d": 0.004, "f": 0.004}, "isotropic_a_MHz": {"HSE06": -8541, "DD-PBE0": -7544, "r²SCAN": -8784, "PBEsol": -6650, "PBEsol on the mesh": -6753}, "axial_b_MHz": {"HSE06": -27.5, "DD-PBE0": -28.6, "r²SCAN": -23.2, "PBEsol": -28.0, "PBEsol on the mesh": -27.2}, "principal_values_in_HSE06_MHz": [-8596, -8514, -8514], "axis_of_b_in_HSE06": "-0.58 0.58 0.58"}, {"nucleus": "¹⁴N", "count": 1, "role": "the defect's own and the one with the most spin in HSE06", "place_Å": "0.68 -0.68 -0.69", "neighbours": "3 Ga at 2.03 Å and 1 Sn at 2.37 Å", "spin_on_each_atom": {"HSE06": 0.206, "DD-PBE0": 0.184, "r²SCAN": 0.201, "PBEsol": 0.168, "PBEsol on the mesh": 0.174}, "spin_in_its_sphere_in_HSE06": {"s": 0.039, "p": 0.12}, "isotropic_a_MHz": {"HSE06": 121, "DD-PBE0": 109, "r²SCAN": 120, "PBEsol": 100, "PBEsol on the mesh": 102}, "core's_part_of_a_in_HSE06_MHz": -6.58, "axial_b_MHz": {"HSE06": 8.22, "DD-PBE0": 7.11, "r²SCAN": 7.79, "PBEsol": 6.01, "PBEsol on the mesh": 6.34}, "principal_values_in_HSE06_MHz": [138, 113, 113], "axis_of_b_in_HSE06": "-0.58 0.58 0.58", "quadrupole_coupling_eQVzz/h_MHz": {"HSE06": -0.46, "DD-PBE0": -0.36, "r²SCAN": -0.41, "PBEsol": -0.24, "PBEsol on the mesh": -0.25}, "η_in_HSE06": 0.0}, {"nucleus": "⁷⁵As", "count": 3, "place_Å": "-2.37 -0.54 2.36", "from_the_nearest_atom_with_the_most_spin_Å": 4.31, "neighbours": "3 Ga at 2.45 to 2.46 Å and 1 Sn at 2.67 Å", "spin_on_each_atom": {"HSE06": 0.084, "DD-PBE0": 0.078, "r²SCAN": 0.08, "PBEsol": 0.071, "PBEsol on the mesh": 0.072}, "spin_in_its_sphere_in_HSE06": {"s": 0.006, "p": 0.037, "d": 0.001}, "isotropic_a_MHz": {"HSE06": 138, "DD-PBE0": 119, "r²SCAN": 133, "PBEsol": 104, "PBEsol on the mesh": 104}, "axial_b_MHz": {"HSE06": 25.9, "DD-PBE0": 24.0, "r²SCAN": 25.0, "PBEsol": 21.5, "PBEsol on the mesh": 22.1}, "principal_values_in_HSE06_MHz": [190, 114, 110], "axis_of_b_in_HSE06": "-0.61 -0.50 0.61", "quadrupole_coupling_eQVzz/h_MHz": {"HSE06": 48.4, "DD-PBE0": 49.5, "r²SCAN": 47.4, "PBEsol": 51.7, "PBEsol on the mesh": 49.9}, "η_in_HSE06": 0.1}, {"nucleus": "⁶⁹Ga", "count": 3, "place_Å": "-3.75 3.75 0.93", "from_the_nearest_atom_with_the_most_spin_Å": 6.47, "neighbours": "4 As at 2.45 to 2.46 Å", "spin_on_each_atom": {"HSE06": 0.021, "DD-PBE0": 0.02, "r²SCAN": 0.02, "PBEsol": 0.019, "PBEsol on the mesh": 0.019}, "spin_in_its_sphere_in_HSE06": {"s": 0.005, "p": 0.008, "d": 0.003}, "isotropic_a_MHz": {"HSE06": 84.6, "DD-PBE0": 82.6, "r²SCAN": 84.2, "PBEsol": 78.1, "PBEsol on the mesh": 73.5}, "axial_b_MHz": {"HSE06": 4.39, "DD-PBE0": 4.02, "r²SCAN": 4.41, "PBEsol": 3.57, "PBEsol on the mesh": 3.63}, "principal_values_in_HSE06_MHz": [93.4, 81.1, 79.3], "axis_of_b_in_HSE06": "-0.41 0.41 0.82"}, {"nucleus": "⁷⁵As", "count": 3, "place_Å": "-5.17 -0.51 5.16", "from_the_nearest_atom_with_the_most_spin_Å": 8.27, "neighbours": "4 Ga at 2.46 Å", "spin_on_each_atom": {"HSE06": 0.016, "DD-PBE0": 0.017, "r²SCAN": 0.017, "PBEsol": 0.016, "PBEsol on the mesh": 0.017}, "spin_in_its_sphere_in_HSE06": {"s": 0.003, "p": 0.007}, "isotropic_a_MHz": {"HSE06": 55.5, "DD-PBE0": 56.4, "r²SCAN": 58.2, "PBEsol": 58.5, "PBEsol on the mesh": 55.7}, "axial_b_MHz": {"HSE06": 4.93, "DD-PBE0": 4.84, "r²SCAN": 5.11, "PBEsol": 4.54, "PBEsol on the mesh": 4.81}, "principal_values_in_HSE06_MHz": [65.3, 51.2, 49.9], "axis_of_b_in_HSE06": "-0.58 -0.56 0.58", "quadrupole_coupling_eQVzz/h_MHz": {"HSE06": 3.17, "DD-PBE0": 4.17, "r²SCAN": 3.56, "PBEsol": 5.43, "PBEsol on the mesh": 4.61}, "η_in_HSE06": 0.57}, {"nucleus": "⁶⁹Ga", "count": 3, "place_Å": "-6.58 6.58 0.90", "from_the_nearest_atom_with_the_most_spin_Å": 10.39, "neighbours": "4 As at 2.46 Å", "spin_on_each_atom": {"HSE06": 0.006, "DD-PBE0": 0.007, "r²SCAN": 0.007, "PBEsol": 0.008, "PBEsol on the mesh": 0.007}, "spin_in_its_sphere_in_HSE06": {"s": 0.002, "p": 0.003}, "isotropic_a_MHz": {"HSE06": 37.1, "DD-PBE0": 43.3, "r²SCAN": 42.2, "PBEsol": 49.1, "PBEsol on the mesh": 42.8}, "axial_b_MHz": {"HSE06": 1.23, "DD-PBE0": 1.19, "r²SCAN": 1.36, "PBEsol": 1.11, "PBEsol on the mesh": 1.21}, "principal_values_in_HSE06_MHz": [39.6, 36.1, 35.7], "axis_of_b_in_HSE06": "-0.45 0.45 0.77"}, {"nucleus": "⁶⁹Ga", "count": 3, "place_Å": "1.78 -1.78 0.62", "from_the_nearest_atom_with_the_most_spin_Å": 2.03, "neighbours": "1 N at 2.03 Å and 3 As at 2.47 to 2.52 Å", "spin_on_each_atom": {"HSE06": 0.018, "DD-PBE0": 0.019, "r²SCAN": 0.017, "PBEsol": 0.02, "PBEsol on the mesh": 0.02}, "spin_in_its_sphere_in_HSE06": {"s": 0.002, "p": 0.007, "d": 0.001}, "isotropic_a_MHz": {"HSE06": 30.0, "DD-PBE0": 46.1, "r²SCAN": 42.1, "PBEsol": 50.7, "PBEsol on the mesh": 49.2}, "axial_b_MHz": {"HSE06": 3.54, "DD-PBE0": 3.52, "r²SCAN": 3.34, "PBEsol": 3.3, "PBEsol on the mesh": 3.29}, "principal_values_in_HSE06_MHz": [37.1, 26.5, 26.4], "axis_of_b_in_HSE06": "0.40 -0.40 0.82"}, {"nucleus": "⁶⁹Ga", "count": 3, "place_Å": "4.74 -4.74 0.89", "from_the_nearest_atom_with_the_most_spin_Å": 5.95, "neighbours": "4 As at 2.45 to 2.47 Å", "spin_on_each_atom": {"HSE06": 0.005, "DD-PBE0": 0.006, "r²SCAN": 0.006, "PBEsol": 0.007, "PBEsol on the mesh": 0.006}, "spin_in_its_sphere_in_HSE06": {"s": 0.002, "p": 0.003}, "isotropic_a_MHz": {"HSE06": 31.5, "DD-PBE0": 39.5, "r²SCAN": 37.9, "PBEsol": 47.3, "PBEsol on the mesh": 39.0}, "axial_b_MHz": {"HSE06": 1.02, "DD-PBE0": 1.07, "r²SCAN": 1.19, "PBEsol": 1.04, "PBEsol on the mesh": 0.97}, "principal_values_in_HSE06_MHz": [33.5, 30.5, 30.4], "axis_of_b_in_HSE06": "0.44 -0.44 0.78"}], "agreement_between_methods": {"about": "Each is against HSE06. The overlap is 1 − Σ|s − s′|/Σ(|s| + |s′|) over all atoms, and is 1 where their spins are the same. The counts and the mean are over the shells above that have a principal value of 5 MHz or more in HSE06, and the mean is of the changes' sizes, in the principal value whose axis lies nearest to that of HSE06's largest.", "DD-PBE0": {"overlap_of_the_atoms'_spins": 0.94, "shells_with_the_same_sign_of_a": "8 of 8", "same_strongest_shell": true, "mean_change_in_the_largest_principal_value_percent": 15}, "r²SCAN": {"overlap_of_the_atoms'_spins": 0.97, "shells_with_the_same_sign_of_a": "8 of 8", "same_strongest_shell": true, "mean_change_in_the_largest_principal_value_percent": 10}, "PBEsol": {"overlap_of_the_atoms'_spins": 0.89, "shells_with_the_same_sign_of_a": "8 of 8", "same_strongest_shell": true, "mean_change_in_the_largest_principal_value_percent": 26}}, "host_crystal": {"space_group": "F-43m", "primitive_cell_Å": ["2.8340 -2.8341 0.0000", "-2.8340 0.0000 -2.8340", "2.8340 2.8341 0.0000"], "supercell_matrix": [[3, 6, 3], [3, 0, 3], [3, 0, -3]], "nearest_image_Å": 17}, "run_times": ["a rough start in PBEsol or PBEsol+U, an HSE06 relaxation, and the couplings in HSE06 and then in the three other methods, and in PBEsol on a mesh, in VASP (216 atoms): 15,902 s on 32 vCPUs (AMD EPYC)."]}